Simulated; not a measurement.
{"formula": "Ti5IrPd4", "space_group": "P4/mmm", "property": "altermagnetism and spin splitting", "method": {"name": "r²SCAN", "program": "dft", "known_error": "Its classing of a given order agreed with a second analysis for all 137 antiferromagnets in our tests, so it is as sure as the calculated order and structure."}, "notes": ["In the calculated order, spins are parallel out to 2.85 Å, and opposed in all of the Ti3–Ti3 pairs at 3.54 Å and in all of the Ti1–Ti2 pairs at 3.82 Å. An element's sites are numbered as they come in the structure. The real crystal's pattern can be another.", "The values leave out spin–orbit coupling.", "The remaining notes are on the crystal's structure and ground state.", "r²SCAN can give a metal moments that are too large, or that the real one lacks, and can choose the wrong order."], "caution": "The crystal's structure or ground state is in some doubt; see the notes after the results.", "values": {"is_altermagnet": false, "largest_spin_moment_within_a_sphere_μB": 0.66}, "structure": {"cell": {"a": 2.853, "c": 18.879}, "sites": [["Ti", "1a", 0, 0, 0], ["Ti", "2g", 0, 0, 0.2021], ["Ti", "2g", 0, 0, 0.4063], ["Ir", "1d", 0.5, 0.5, 0.5], ["Pd", "2h", 0.5, 0.5, 0.1015], ["Pd", "2h", 0.5, 0.5, 0.3035]], "relaxed_in": "r²SCAN", "starting_structure": "a calculated one from the Alexandria database"}, "ground_state": {"method": "r²SCAN", "program": "dft", "energy_above_hull_meV_per_atom": 27, "magnetic_order": "antiferromagnetic", "kind_of_order_is_decided_in_this_method": false}, "notes_on_the_results": {"notes": ["It isn't an altermagnet, since a translation takes one spin's atoms to the other's, which makes the two spins' bands the same at every k-point. None of the orders that were searched is one.", "The remaining notes are on the crystal's structure and ground state.", "The magnetic order is undecided, since the lowest states are too close to rank with confidence."]}}